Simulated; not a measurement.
{"formula": "IrS2", "space_group": "Pnma", "property": "relaxed structure and formation energy", "method": {"name": "r²SCAN", "program": "dft", "known_error": "On compounds other than oxides and halides in our tests, it missed measured formation enthalpies by 0.06 eV per atom and volumes by 1.6% on average. Its competing phases and elements may have used any of our builds. Put on one zero, their energies agreed within 0.13 meV per atom in nine of ten, but about one magnetic run in fifty ended in another state."}, "notes": ["A learned potential took the relaxation's first steps, and DFT finished it. No distortion of lower symmetry was looked for, except any that an order of spins or orbitals brings, so the crystal may be unstable against one.", "The values with spin–orbit coupling rest on a further run, with no atom moved. All the others leave it out.", "The hull is built from a list of measured and predicted phases of these elements, in the same method. Most of those were relaxed by a learned potential and then loosely by DFT, which in a few left the potential's cell as it was.", "In our tests the cohesive energies of 22 transition metals missed by 0.4 eV per atom on average, and a compound carries its elements' errors in proportion.", "A label such as Ir1 counts that element's sites, in the structure's order.", "The formation energy is relative to fcc Ir and orthorhombic S₈."], "caution": "Some of these results are doubtful; see the notes after them.", "structure": {"cell": {"a": 19.949, "b": 3.58, "c": 5.655}, "sites": [["Ir", "4c", 0.0773, 0.25, 0.0733], ["Ir", "4c", 0.3038, 0.25, 0.0588], ["S", "4c", 0.1237, 0.25, 0.4531], ["S", "4c", 0.2633, 0.25, 0.6792], ["S", "4c", 0.3591, 0.25, 0.4366], ["S", "4c", 0.4914, 0.25, 0.723]], "relaxed_in": "r²SCAN", "before_relaxation": {"source": "a measured one from the Crystallography Open Database", "space_group": "Pnma", "cell": {"a": 19.791, "b": 3.567, "c": 5.624}, "sites": [["Ir", "4c", 0.0769, 0.25, 0.076], ["Ir", "4c", 0.3038, 0.25, 0.0599], ["S", "4c", 0.1247, 0.25, 0.4531], ["S", "4c", 0.2631, 0.25, 0.672], ["S", "4c", 0.3585, 0.25, 0.4388], ["S", "4c", 0.4908, 0.25, 0.727]]}}, "values": {"formation_energy_eV_per_atom": -0.52, "energy_above_hull_meV_per_atom": 0, "cohesive_energy_eV_per_atom": 4.86, "band_gap_eV": 0.63, "gap_is_direct": false, "least_direct_gap_eV": 0.74, "density_g_per_cm3": 8.43, "volume_Å3_per_atom": 16.83, "magnetic_order": "none", "formation_energy_with_spin_orbit_eV_per_atom": -0.517, "band_gap_with_spin_orbit_eV": 0.63, "least_direct_gap_with_spin_orbit_eV": 0.73, "dimensions_of_bonding": 3, "is_polar": false, "nearest_neighbours_Å": {"Ir–S": 2.29}, "neighbours": {"Ir1": "6 S at 2.33 to 2.41 Å [IrS₆ octahedron, angles 81 to 101°]", "Ir2": "6 S at 2.29 to 2.40 Å [IrS₆ octahedron, angles 81 to 100°]", "S1": "3 Ir (1 at 2.34 and 2 at 2.38 Å)", "S2": "3 Ir (1 at 2.29 and 2 at 2.34 Å) and 1 S at 2.35 Å", "S3": "3 Ir (2 at 2.33 and 1 at 2.40 Å) and 1 S at 2.35 Å", "S4": "3 Ir (1 at 2.40 and 2 at 2.41 Å)"}, "shortest_distances_of_other_pairs_Å": {"Ir–Ir": 3.58}, "lowest_mixture_of_other_formulas": [{"formula": "Ir3S8", "space_group": "R-3", "share_of_atoms": 0.524, "formation_energy_eV_per_atom": -0.439, "structure_is_from": "the Materials Project"}, {"formula": "Ir2S3", "space_group": "Pbcn", "share_of_atoms": 0.476, "formation_energy_eV_per_atom": -0.505, "structure_is_from": "the Materials Project"}], "energy_above_that_mixture_meV_per_atom": -50}, "measured": ["Measured at an unlisted temperature: a = 19.791 Å, b = 3.567 Å and c = 5.624 Å (Jobic et al., Journal of Solid State Chemistry 89, 315, 1990; COD 1538595). The relaxed volume is 1.7% larger. In the measured cell, the relaxed fractional coordinates put every atom within 0.05 Å of its measured place.", "The measured enthalpy of formation is −0.48 eV per atom, at 298 K, taken here to be of the form with space group Pnma (quoted by Stevanović et al., Physical Review B, 2012).", "A measured enthalpy of formation is usually for about 298 K, and from the elements in their standard states. It includes zero-point motion and the heat that the compound and its elements take up from 0 K, which a calculated formation energy leaves out.", "Measured: cohesive energy 4.77 eV per atom.", "Measured: density 8.43 g/cm³ (orthorhombic).", "Measured: density 8.43 g/cm³ (298 K).", "Measured: density 8.43 g/cm³ (300 K).", "Measured: formation enthalpy -0.477 eV/atom (298 K).", "Measured: formation enthalpy -138 kJ/mol.", "Measured: formation enthalpy -33 kcal/mol (298 K).", "Measured: optical gap 0.9 eV (298 K).", "Measured: optical gap 0.9 eV (orthorhombic, polycrystal, p-type).", "Measured: optical gap 0.9 eV (300 K, direct).", "Measured: volume 16.54 Å³/atom (diffraction)."], "notes_on_the_results": {"notes": ["With a gap as narrow as this crystal's, r²SCAN can put the wrong valley lowest, as it does in Ge.", "Through its 6 S, Ir1 shares edges with 4 Ir, and corners with 4 Ir (Ir–S–Ir 118 to 123°). Through its 6 S, Ir2 shares edges with 2 Ir, and corners with 8 Ir (Ir–S–Ir 118 to 123°).", "Only estimates put some other structures of this formula higher, so one may still be lower. They rest partly on stored DFT results in the DFT code's r²SCAN, and partly on a structure that a learned potential relaxed, and DFT didn't. Of those with another symmetry than this one, the nearest are in space groups C2/m and Pa-3, and are estimated to lie about 50 and 110 meV per atom higher.", "The relaxed crystal is itself among the listed phases, one from the Materials Project, and the Materials Project or the COD lists a sample in its space group.", "No moments survive from a start with parallel spins.", "The band gap is indirect, from a point near k = (0.08, 0.15, 0.19) to a point near k = (0, 0, 0.1). At their nearest, the two edges' k-points lie 0.29 Å⁻¹ apart. The least direct gap lies at a point near k = (0, 0, 0.09). Here k is in the reciprocal axes of the conventional cell.", "At its size, the gap in r²SCAN is typically 20 to 40% too narrow, by our tests, and can be under half the real one."]}, "run_times": {"relaxation_and_ground_state": ["r²SCAN single point, 2 runs (24 atoms): 15 s (30 k-points) and 20 s (24 k-points, spin-polarised) on 4 vCPUs (AMD EPYC).", "r²SCAN single point, 2 runs (24 atoms): 11 s (96 k-points) and 17 s (128 k-points) on 16 vCPUs (AMD EPYC).", "r²SCAN relaxation (24 atoms, 48 k-points, 6 steps): 11 s on 16 vCPUs (AMD EPYC).", "r²SCAN single point with band energies, 3 runs (24 atoms, 56 k-points): from 10 s (bands at 26 k-points) to 15 s (bands at 83 k-points) on 16 vCPUs (AMD EPYC), summing to 36 s.", "r²SCAN+SOC single point with band energies (24 atoms, 30 k-points, bands at 14 k-points): 26 s on 16 vCPUs (AMD EPYC).", "Together these used 29 vCPU-minutes."]}}